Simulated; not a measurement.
{"formula": "TaRu", "space_group": "Pmma", "property": "Mössbauer parameters", "of": {"nucleus": "99Ru"}, "method": {"name": "r²SCAN", "program": "dft", "known_error": "In our tests its isomer shifts missed 11 measured ones by 0.06 mm/s on average, of a range of 1.9."}, "notes": ["The parameters are for atoms at rest. Velocities are for the γ ray of 89.4 keV. The coupling is eQVzz, for the excited level's tabulated quadrupole moment Q of +231 mb (Stone, IAEA, INDC(NDS)-0833, 2021). A site's number counts its element's sites in the structure's order.", "The isomer shift is against Ru metal, from the density at the nucleus by a straight line that is fitted to the measured shifts of 11 sites. Four of those are complex ions, which we calculated in salts of our own choice. We haven't compared this nucleus's calculated couplings with measured ones.", "Spin–orbit coupling is left out, which can move the gradients at and beside Ta. In our tests it moved some heavy elements' by next to nothing, and Bi's in Bi₂Se₃ by over half."], "caution": "The crystal's structure or ground state is in some doubt; see the notes after the results.", "values": {"sites": {"Ru1": {"isomer_shift_mm_per_s": -0.05, "quadrupole_coupling_mm_per_s": 0.24, "Vzz_1e21_V_per_m2": 3.13, "asymmetry": 0.22, "Vzz_axis": "along c"}, "Ru2": {"isomer_shift_mm_per_s": 0.01, "quadrupole_coupling_mm_per_s": -0.42, "Vzz_1e21_V_per_m2": -5.47, "asymmetry": 0.05, "Vzz_axis": "at 65° to its shortest bond (to Ta)"}}, "mean_isomer_shift_mm_per_s": -0.01}, "structure": {"cell": {"a": 13.654, "b": 3.049, "c": 4.534}, "sites": [["Ta", "2e", 0.25, 0, 0.1858], ["Ta", "4i", 0.0773, 0, 0.6985], ["Ru", "2f", 0.25, 0.5, 0.682], ["Ru", "4j", 0.0933, 0.5, 0.1876]], "relaxed_in": "r²SCAN", "starting_structure": "a calculated one from the Open Quantum Materials Database"}, "ground_state": {"method": "r²SCAN", "program": "dft", "energy_above_hull_meV_per_atom": 27, "magnetic_order": "none"}, "notes_on_the_results": {"notes": ["By Löwdin's projections, Ru1's d orbitals hold 7.32 electrons, and dxy + dx²−y² − (dxz + dyz)/2 − dz² is +0.05, with z along the axis of Vzz; Ru2's d orbitals hold 7.33 electrons, and dxy + dx²−y² − (dxz + dyz)/2 − dz² is −0.08, with z along the axis of Vzz. These counts move charge from anions to cations, so they compare only between sites with like neighbours, and to about 0.03 electron. A positive imbalance makes Vzz more positive, but uneven p orbitals, which aren't counted, often outweigh it.", "The remaining notes are on the crystal's structure and ground state.", "The crystal lies 27 meV per atom above another structure of this formula, one from our own calculations in space group P2/m."]}, "run_times": {"this_property": ["r²SCAN single point with electric field gradients (12 atoms, 1,056 k-points): 8 s on 16 vCPUs (AMD EPYC).", "r²SCAN single point with electric field gradients (12 atoms, 468 k-points): 46 s on 4 vCPUs (Intel Xeon).", "r²SCAN single point (12 atoms, 468 k-points): 67 s on 4 vCPUs (Intel Xeon).", "Together these used 9.7 vCPU-minutes."]}}